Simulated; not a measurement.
{"formula": "Ni8GeSi7", "space_group": "P-1", "property": "barrier to an atom's migration", "of": {"atom": "Ni", "mechanism": "interstitial", "path": "the easiest"}, "method": {"name": "r²SCAN in a supercell, on paths from nudged elastic bands in the learned potential PET-OMat", "program": "The DFT code, with UPET 0.3.1 and ASE 3.30 for the paths", "known_error": ""}, "notes": ["The barrier is the least energy, above the lowest form of one isolated interstitial, at which the hops that were found join into an endless path. The energy to make the interstitial, its binding to other defects, and zero-point motion are left out.", "The potential's own figures, the hops' lengths and the size corrections come from structures that the learned potential PET-OMat relaxed and DFT didn't. The potential was trained on PBE.", "Each energy has its own size correction, for the strain between the defect and its periodic copies, which the potential finds in a cell of 256 atoms.", "The limiting hop is that of DFT's path, and needn't be the one that sets the potential's own barrier.", "Within one search, any second potential only recalculates the energies, with no atom moved, and its figures aren't given here.", "The search follows a limited number of forms and hops, and can miss a lower path.", "Fixed settings of the search for hops, unless a run says otherwise: BFGS relaxes the defect's forms to 0.015 eV/Å or for 150 steps, whichever comes first. Each hop is first relaxed halfway along, in up to 5 of the roomiest ways past the atoms in between. Only hops that may bear on a barrier, and a few more, get a band, by one of those ways. Another way gets one only if its middle lies below that band's top, so a lower way can be missed. A band starts with 5 to 9 images between its ends, and has springs of 1 eV/Å² and the improved tangent. FIRE moves it to 0.3 eV/Å or for 25 steps, and then, with its top image climbing and looser limits for the others, to 0.04 eV/Å or for 80 steps. A band that passes a resting place is split there. A top image that hasn't settled is then moved on its own, by BFGS. A hop is given up if its ends relax to other places, if over 0.12 eV/Å is left on its top image, or if an atom jumps over 2.2 Å between images. In a larger cell BFGS relaxes each form and saddle to 0.01 eV/Å or for 110 steps, with a saddle kept from moving along its unstable mode, or along its band if none is found. It counts as lost there if its fastest atom's distance to one of its 4 nearest neighbours changes by over 0.3 Å. Any band still running 120 minutes into the search is stopped, and so is any relaxation at 180 minutes.", "Fixed settings of the denser bands in PET-OMat: up to 12 hops that still have no saddle, and may decide the easiest path or the barrier that was asked for, get such bands from two starts, and keep the lower. Those have 7 to 35 images between their ends, whatever number the run has set, and springs of 5 eV/Å². FIRE moves them whole for up to 250 steps, and only then do their top images climb, by BFGS. They are given up 220 minutes into the search, and in this potential the search's other two limits on time are 180 minutes longer than usual.", "Fixed settings of DFT's correction of a hop: it takes up to 10 quasi-Newton steps, which start from the potential's force constants and move no atom over 0.2 Å. They end once the next is predicted to change the energy by under 0.02 eV, or 0.06 after the last that is allowed, and that change is added. A saddle whose first forces reach 0.15 eV/Å (rms) is also tested by a step off it, if any step is left."], "structure": {"cell": {"a": 7.595, "b": 7.601, "c": 8.454, "alpha": 114.23, "beta": 114.23, "gamma": 94.96}, "sites": [["Ni", "2i", 0.0291, 0.3311, 0.3689], ["Ni", "2i", 0.0925, 0.2785, 0.8823], ["Ni", "2i", 0.164, 0.9787, 0.6308], ["Ni", "2i", 0.2211, 0.9097, 0.1235], ["Ni", "2i", 0.2841, 0.593, 0.8788], ["Ni", "2i", 0.343, 0.5288, 0.375], ["Ni", "2i", 0.4124, 0.2215, 0.1267], ["Ni", "2i", 0.4712, 0.161, 0.625], ["Ge", "2i", 0.0529, 0.6401, 0.3746], ["Si", "2i", 0.1126, 0.1919, 0.1249], ["Si", "2i", 0.1389, 0.0536, 0.3737], ["Si", "2i", 0.1954, 0.611, 0.1238], ["Si", "2i", 0.3077, 0.8912, 0.8758], ["Si", "2i", 0.3594, 0.4432, 0.6238], ["Si", "2i", 0.3886, 0.3074, 0.8754], ["Si", "2i", 0.447, 0.8625, 0.6262]], "relaxed_in": "r²SCAN", "starting_structure": "an ordered model of a disordered alloy, made by putting other elements into a structure from the Materials Project or the Crystallography Open Database and relaxing it with the learned potential PET-OMat"}, "values": {"barrier_eV": 2.13, "path_crosses_the_crystal": "along [1 −2 0]", "hops_calculated_in_DFT": [{"between": "form D and form G", "atoms_move_in_step": false, "atoms_move_by_Å": [2.25, 2.15], "saddle_above_the_lowest_form_eV": 1.87}, {"between": "form D and form F", "atoms_move_in_step": false, "atoms_move_by_Å": [2.25, 2.19], "saddle_above_the_lowest_form_eV": 2.0}, {"between": "form C and form H", "atoms_move_in_step": false, "atoms_move_by_Å": [2.26, 2.14], "saddle_above_the_lowest_form_eV": 2.06}, {"between": "form F and form E", "length_Å": 2.86, "saddle_above_the_lowest_form_eV": 2.06}, {"between": "form A and form F", "atoms_move_in_step": false, "atoms_move_by_Å": [2.29, 2.18], "saddle_above_the_lowest_form_eV": 2.07}, {"between": "form D and form H", "atoms_move_in_step": false, "atoms_move_by_Å": [2.3, 2.25], "saddle_above_the_lowest_form_eV": 2.08}, {"between": "form B and form E", "atoms_move_in_step": false, "atoms_move_by_Å": [2.3, 2.13], "saddle_above_the_lowest_form_eV": 2.11}, {"between": "form A and form A", "length_Å": 2.84, "saddle_above_the_lowest_form_eV": 2.12}, {"between": "form G and form G", "length_Å": 2.74, "saddle_above_the_lowest_form_eV": 2.13}, {"between": "form E and form G", "length_Å": 2.84, "saddle_above_the_lowest_form_eV": 2.13}, {"between": "form C and form D", "atoms_move_in_step": false, "atoms_move_by_Å": [2.3, 2.17], "saddle_above_the_lowest_form_eV": 2.14}, {"between": "form A and form E", "atoms_move_in_step": false, "atoms_move_by_Å": [2.29, 2.13], "saddle_above_the_lowest_form_eV": 2.15}, {"between": "form A and form B", "atoms_move_in_step": false, "atoms_move_by_Å": [2.3, 2.29], "saddle_above_the_lowest_form_eV": 2.19}, {"between": "form C and form B", "atoms_move_in_step": false, "atoms_move_by_Å": [2.33, 2.17], "saddle_above_the_lowest_form_eV": 2.19}, {"between": "form A and form C", "atoms_move_in_step": false, "atoms_move_by_Å": [2.33, 2.18], "saddle_above_the_lowest_form_eV": 2.21}, {"between": "form B and form H", "length_Å": 2.77, "saddle_above_the_lowest_form_eV": 2.23}, {"between": "form B and form F", "atoms_move_in_step": false, "atoms_move_by_Å": [2.33, 2.17], "saddle_above_the_lowest_form_eV": 2.24}, {"between": "form F and form H", "atoms_move_in_step": false, "atoms_move_by_Å": [2.3, 2.19], "saddle_above_the_lowest_form_eV": 2.24}, {"between": "form A and form F", "length_Å": 3.29, "saddle_above_the_lowest_form_eV": 2.26}, {"between": "form B and form B", "atoms_move_in_step": false, "atoms_move_by_Å": [2.35, 2.17], "saddle_above_the_lowest_form_eV": 2.26}, {"between": "form A and form B", "atoms_move_in_step": false, "atoms_move_by_Å": [2.35, 2.17], "saddle_above_the_lowest_form_eV": 2.26}, {"between": "form B and form E", "length_Å": 3.29, "saddle_above_the_lowest_form_eV": 2.27}, {"between": "form C and form F", "atoms_move_in_step": false, "atoms_move_by_Å": [2.33, 2.29], "saddle_above_the_lowest_form_eV": 2.27}, {"between": "form E and form H", "length_Å": 3.29, "saddle_above_the_lowest_form_eV": 2.29}, {"between": "form A and form D", "atoms_move_in_step": false, "atoms_move_by_Å": [2.37, 2.15], "saddle_above_the_lowest_form_eV": 2.3}, {"between": "form C and form E", "atoms_move_in_step": false, "atoms_move_by_Å": [2.37, 2.26], "saddle_above_the_lowest_form_eV": 2.31}, {"between": "form D and form E", "atoms_move_in_step": false, "atoms_move_by_Å": [2.37, 2.15], "saddle_above_the_lowest_form_eV": 2.32}, {"between": "form B and form G", "atoms_move_in_step": false, "atoms_move_by_Å": [2.35, 2.17], "saddle_above_the_lowest_form_eV": 2.35}, {"between": "form A and form G", "atoms_move_in_step": false, "atoms_move_by_Å": [2.31, 2.21], "saddle_above_the_lowest_form_eV": 2.38}, {"between": "form E and form H", "atoms_move_by_Å": [2.43, 2.13], "saddle_above_the_lowest_form_eV": 2.39}, {"between": "form C and form E", "atoms_move_in_step": false, "atoms_move_by_Å": [2.36, 2.17], "saddle_above_the_lowest_form_eV": 2.44}, {"between": "form C and form G", "atoms_move_in_step": false, "atoms_move_by_Å": [2.36, 2.17], "saddle_above_the_lowest_form_eV": 2.46}, {"between": "form D and form H", "atoms_move_in_step": false, "atoms_move_by_Å": [2.37, 2.14], "saddle_above_the_lowest_form_eV": 2.48}, {"between": "form E and form E", "atoms_move_in_step": false, "atoms_move_by_Å": [2.36, 2.13], "saddle_above_the_lowest_form_eV": 2.49}, {"between": "form C and form E", "atoms_move_in_step": false, "atoms_move_by_Å": [2.37, 2.13], "saddle_above_the_lowest_form_eV": 2.51}], "energy_above_the_lowest_form_eV": {"form C": 0.0, "form A": 0.0, "form B": 0.01, "form F": 0.09, "form D": 0.09, "form E": 0.12, "form G": 0.13}, "neighbours_of_the_moving_atom": {"at_the_limiting_saddle": "2 Si at 2.08 to 2.18 Å, 1 Ge at 2.23 Å and 3 Ni at 2.27 to 2.46 Å", "nearest_other_atom_there": "Ni at 2.71 Å"}, "size_correction_in_the_barrier_eV": -0.11, "by_the_learned_potential_alone": {"barrier_eV": 1.82, "energies_along_the_limiting_hop_without_size_correction_eV": [0.17, 1.01, 2.02, 1.86, 1.7, 1.71, 1.25, 0.45, 0.16], "limiting_hop_bows_by_Å": 1.1}}, "ground_state": {"method": "r²SCAN", "program": "dft", "energy_above_hull_meV_per_atom": 12, "magnetic_order": "none"}, "notes_on_the_results": {"notes": ["The supercell has 64 atoms and repeats every 8.7 Å, with the crystal's lattice held. The interstitial is neutral, since the crystal is a metal. PET-MAD was tried first, but didn't reach the saddle of a hop that might decide the barrier.", "As the potential relaxes it, without DFT, the interstitial can rest in several forms. Form A is at (0.42, 0.51, 0.13), with 4 Si at 2.14 Å and 6 Ni at 2.32 to 2.48 Å. Form B, which is as low, is at (0.33, 0.24, 0.38), with 4 Si at 2.14 Å and 6 Ni at 2.32 to 2.48 Å. Form C, which is as low, is at (0.49, 0.08, 0.87), with 4 Si at 2.14 Å and 6 Ni at 2.32 to 2.51 Å. Form D, which is 0.09 eV higher, is at (0.92, 0.01, 0.12), with 4 Si at 2.14 Å and 6 Ni at 2.30 to 2.51 Å. Form E, which is 0.12 eV higher, is at (0.25, 0.83, 0.37), with 3 Si at 2.13 Å, 1 Ge at 2.21 Å and 6 Ni at 2.31 to 2.54 Å. Form F, which is 0.11 eV higher, is at (0.74, 0.33, 0.37), with 3 Si at 2.13 to 2.16 Å, 1 Ge at 2.19 Å and 6 Ni at 2.33 to 2.55 Å. Form G, which is 0.15 eV higher, is at (0.01, 0.42, 0.12), with 3 Si at 2.14 Å, 1 Ge at 2.19 Å and 6 Ni at 2.34 to 2.54 Å. Form H, which is 0.29 eV higher, is at (0.17, 0.26, 0.62), with 3 Si at 2.14 Å, 1 Ge at 2.18 Å and 6 Ni at 2.30 to 2.50 Å.", "For the lowest interstitial and the other forms, DFT's energy is that of a structure which the potential relaxed and DFT didn't, since DFT's forces on it were already small.", "On the potential's interstitial and saddle, r²SCAN found forces of 0.10 eV/Å (rms). Relaxing the saddle in r²SCAN moved atoms by up to 0.08 Å. That took 1 step for the saddle.", "Of 80 candidate hops, the potential has a finished band for 66. With no correction for the cell's size, it has the limiting hop's top at 2.02 eV. The lowest hops that this calculation left to the potential are one from form B to form D, in which 2 atoms move, but not in step, by 2.33 and 2.30 Å, with its top at 2.04 eV; one from form C to form H, of 3.29 Å, at 2.05 eV; one from form D to form G, of 3.30 Å, at 2.08 eV. Those with no finished band include one from form C to form F, of 2.80 Å, whose roughly relaxed middle lies at 2.32 eV.", "No barrier is given for all three directions, since the search in the learned potential failed to reach the saddle of a hop that may decide the barrier, and a second search, in PET-OMat, gave no sound path either."]}, "run_times": {"this_property": ["The learned potential PET-MAD, relaxations and nudged elastic bands for an interstitial's hops, then single points of the smaller cell in PET-OMat (65 atoms, at least 64 paths, minima and saddles relaxed again with 257 atoms): 4.3 h on 16 vCPUs (AMD EPYC).", "The learned potential PET-OMat, relaxations and nudged elastic bands for an interstitial's hops, then single points of the smaller cell in PET-MAD (65 atoms, at least 66 paths, minima and saddles relaxed again with 257 atoms): 2.4 h on 16 vCPUs (Intel Xeon).", "The learned potential PET-OMat, finite-difference Hessian to precondition DFT's steps, 42 runs (65 atoms): 37 to 59 s each on 4 vCPUs (AMD EPYC), summing to 35 min.", "r²SCAN single point, 83 runs (65 atoms, 64 k-points): 65 s to 2.9 min each on 16 vCPUs (AMD EPYC), summing to 2.5 h.", "Together these used 149 vCPU-hours."]}}